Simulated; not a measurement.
{"material": "perovskite PbTiO₃, as a (001) film at −3% biaxial strain", "wanted": "its permittivity, soft modes and gap, as a capacitor's dielectric", "series": ["perovskite ATiO₃, as a (001) film at −3% biaxial strain: A changes", "perovskite PbTiO₃, as a (001) film under biaxial strain: the strain changes"], "method": "Plane-wave PAW DFT in VASP 6.6.1 (a patched build, r10), at 0 K and without spin, in a neutral periodic cell, Pb₄Ti₄O₁₂. It has a cutoff of 600 eV, mostly the GW potentials, a correction for Pulay stress, and 16 k-points, moved a quarter of a step off Γ. The learned potential PET-MAD searched for distortions from 34 shaken starts, in 2 orientations, and PBEsol relaxed its lowest minimum. Each functional relaxed the atoms and the lattice itself, and went on downhill wherever a vibration at Γ was unstable, alone or with a strain, whose stiffness was taken from the learned potential. So only distortions with this cell's period were tried. The film is a bulk cell with no surfaces, which can stretch and shear out of its plane. Its strain is counted from the stress-free cell's lattice in the same functional, made cubic at its own volume, and is positive in tension. Force constants are by central differences: along all 57 directions in PBEsol, and along the soft and polar ones (14 in r²SCAN+rVV10 and 14 in the LDA) in the others, with PBEsol's between the rest. Optical permittivities and Born charges are by perturbation theory, which VASP doesn't have for meta-GGAs. So each permittivity that is labelled r²SCAN+rVV10 has that functional's structure and forces, but PBEsol's optical part and Born charges on that structure. For fields of 1 MV/cm, the atoms are relaxed at fixed strain under the field's forces on their zero-field Born charges, with the symmetry that the field leaves. Gaps are on a finer mesh through Γ. A hybrid's is for the r²SCAN+rVV10 structure, as PBEsol's gap there plus the hybrid's change from it on a coarse mesh. The dielectric-dependent hybrid is PBE0 with its share of exact exchange set to 1 over PBEsol's mean optical permittivity there.", "definitions": "Permittivities are relative and at fixed strain, for one domain with classical ions at 0 K, and have no part from moving walls, hopping defects or carriers. a, b and c are the conventional axes of the ideal perovskite structure, as this cell deforms them. Where it shears them, values along a, b and c are along the three perpendicular directions that lie nearest to them. A mean is a third of the trace. A numerical range is for every force constant being 0.1 eV/Å² stiffer or softer, and a permittivity is given as over a value where a direction that carries a dipole is too flat to resolve. The permittivity between two fields is the change in electric displacement over the change in field, each applied to the relaxed cell. An axis's soft mode is the lowest transverse vibration that gives at least a tenth of the ions' permittivity along it, or else the one that gives most. Where several give about a tenth, a slight change in the forces can change which that is. Even with no strain, a film's plane can split equal vibrations, and so their share. A negative frequency is an imaginary one. A polar distortion is one that allows a polarisation which the ions on their ideal sites wouldn't, and may be only a dopant's off-centring. Shifts are from the nearest ideal sites, less the anions' mean shift. Their polarisation has no part from the electrons, and includes that of the atoms that move around a dopant or vacancy, which isn't ferroelectricity. Space groups hold within 0.012 Å, and coordinations are Hoppe's effective ones. A cell's framework is the bonds of the cations on Ti's sites, up to 1.3 times each one's mean length. The cell counts as its phase while it keeps most of the ideal framework's bonds, gains few others, and keeps roughly its shape, so it may be tilted, distorted, or rebuilt around a dopant.", "known_errors": ["Against measurements, where the first method is judged by marks that were set beforehand. In these checks alone, a cell with any polar distortion counts as having a 1/ε of 0, since none of the measured crystals is ferroelectric.", "1/ε of titanates and KTaO₃ at room temperature, in r²SCAN+rVV10, PBEsol and the LDA: 5 values are off by a mean 46%, 61% and 32%, or with signs −43%, −61% and −12% (mark 20%). That misses. Scored again afterwards, with each polar cell's own permittivity: 5 values are off by a mean 36%, 42% and 32%, or with signs −33%, −41% and −12%.", "1/ε of rutile, titanates and BaZrO₃ under 50 K, in r²SCAN+rVV10, PBEsol and the LDA: 6 values are off by a mean 32%, 49% and 31%, or with signs −27%, −49% and −2.7% (mark 20%). That misses.", "1/ε between undoped oxides or their axes, in r²SCAN+rVV10, PBEsol and the LDA: 20 changes are off by 23%, 24% and 26% of their mean size (mark 50%); the sign is right in 20, 20 and 20 of 20 (mark 80%). That passes. Scored again afterwards, with each polar cell's own permittivity: 20 changes are off by 24%, 26% and 26% of their mean size; the sign is right in 20, 19 and 20 of 20.", "Whether a crystal, alloy or strained film is ferroelectric when cold, in r²SCAN+rVV10, PBEsol and the LDA: it's right in 17, 15 and 17 of 19 (mark 80%). That passes.", "Anatase's soft mode under strain, with no measurement on strained rutile, in r²SCAN+rVV10, PBEsol and the LDA: 3 changes are off by 113%, 121% and 62% of their mean size (mark 50%); the sign is right in 3, 3 and 3 of 3 (mark 100%). That misses.", "SrTiO₃'s permittivity between ±1 MV/cm at room temperature, from a fit that is probably extrapolated, and which of two directions in rutile a field lowers more, in r²SCAN+rVV10, PBEsol and the LDA: 1 value is off by 39%, 54% and 17%, or with signs 39%, 54% and 17% (mark 30%); the sign is right in 1, 1 and 1 of 1 (mark 100%). That misses.", "Undoped oxides' soft modes at room temperature, in r²SCAN+rVV10, PBEsol and the LDA: 11 values are off by a mean 17%, 27% and 15%, or with signs −14%, −27% and −9% (mark 15%). That misses.", "Lattice constants from rutile to RuO₂, IrO₂ and SnO₂, in r²SCAN+rVV10, PBEsol and the LDA: 6 changes are off by 10%, 17% and 16% of their mean size (mark 20%); the sign is right in 6, 6 and 6 of 6 (mark 100%). That passes.", "Undoped oxides' lattice constants at room temperature, in r²SCAN+rVV10, PBEsol and the LDA: 12 values are off by a mean 0.2%, 0.3% and 1.2%, or with signs −0.2%, −0.3% and −1.2% (mark 0.5%). That passes.", "Undoped oxides' optical permittivity, which for the first method is PBEsol's on its structure, in r²SCAN+rVV10, PBEsol and the LDA: 7 values are off by a mean 15%, 16% and 15%, or with signs 15%, 16% and 15% (mark 10%). That misses.", "Undoped oxides' gaps, mostly optical ones, in HSE06, the dielectric-dependent hybrid, r²SCAN+rVV10, PBEsol and the LDA: 18 values are off by a mean 8%, 6%, 29%, 42% and 40%, or with signs −2.6%, 3.0%, −29%, −42% and −40% (mark 10%); 11 changes are off by 38%, 20%, 38%, 48% and 43% of their mean size (mark 50%); the sign is right in 10, 11, 10, 9 and 10 of 11 (mark 80%). That passes.", "A ferroelectric cell's permittivity is that of one frozen domain. So a dopant or strain that makes it more polar can lower it here, and yet raise it at room temperature, by bringing the Curie point nearer. No such permittivity has a check against measurements.", "A finer k-mesh moved a soft mode's force constant by up to 0.1 eV/Å² in rutile, anatase and SrTiO₃, which is about 3% of a permittivity of 100, and 30% of one of 1,000. Equivalent axes can differ by as much. Four cases were repeated whole on finer meshes, which moved their gaps by under 1%.", "In the first 63 repeats in Quantum ESPRESSO, with other potentials, PBEsol's 1/ε differed by a median 3%. Soft crystals differed more: KTaO₃'s permittivity was about 330 here and 2,500 there, and BaO's 109 and 75.", "The learned potential slightly favours polar forms. Of the first 135 cells that were searched again from another seed, two ended lower, by 1 and 4 meV per formula unit. "], "doubts": ["Some of these results are doubtful; see the notes after them."], "static_permittivity_normal_to_the_film": {"r²SCAN+rVV10": 22.7, "PBEsol": 23.7, "LDA": 24.7}, "static_permittivity_along_a_b_c": {"r²SCAN+rVV10": [82.7, 82.7, 22.7], "PBEsol": [92.5, 92.5, 23.7], "LDA": [80.3, 80.3, 24.7]}, "mean_static_permittivity": {"r²SCAN+rVV10": 62.7, "PBEsol": 69.5, "LDA": 61.7}, "optical_permittivity_along_a_b_c": {"PBEsol on the r²SCAN+rVV10 structure": [7.22, 7.22, 6.66], "PBEsol": [7.24, 7.24, 6.68], "LDA": [7.4, 7.4, 6.78]}, "normal to the film": {"static_permittivity's_numerical_range": {"r²SCAN+rVV10": [22.5, 22.9], "PBEsol": [23.4, 23.9], "LDA": [24.4, 24.9]}, "permittivity_between_fields_of_±1_MV_per_cm": {"r²SCAN+rVV10": 22.5, "PBEsol": 23.4, "LDA": 24.6}, "polarisation_gained_in_each_field_uC_per_cm2": {"r²SCAN+rVV10": [1.92, 1.88], "PBEsol": [2.01, 1.96], "LDA": [2.13, 2.06]}, "energy_stored_in_each_field_J_per_cm3": {"r²SCAN+rVV10": [0.94, 0.96], "PBEsol": [0.99, 0.96], "LDA": [1.07, 1.04]}}, "soft_mode_along_a_b_c_per_cm": {"r²SCAN+rVV10": [96, 96, 158], "PBEsol": [92, 92, 152], "LDA": [98, 98, 158]}, "its_share_of_the_ions'_permittivity": {"r²SCAN+rVV10": [0.56, 0.56, 0.6], "PBEsol": [0.54, 0.54, 0.59], "LDA": [0.56, 0.56, 0.59]}, "the_cell's_lowest_and_highest_optical_vibration_per_cm": {"PBEsol": [51, 829]}, "gap_eV": {"r²SCAN+rVV10": 2.06, "PBEsol": 1.7, "LDA": 1.54, "HSE06": 2.98, "dielectric-dependent hybrid": 2.85}, "dielectric-dependent_hybrid's_share_of_exact_exchange": 0.142, "space_group": {"r²SCAN+rVV10": "P4mm, with a polar distortion", "PBEsol": "P4mm, with a polar distortion", "LDA": "P4mm, with a polar distortion"}, "a_b_c_A": {"r²SCAN+rVV10": [3.866, 3.866, 4.244], "PBEsol": [3.871, 3.871, 4.227], "LDA": [3.805, 3.805, 4.202]}, "angles_deg": {"r²SCAN+rVV10": [90.0, 90.0, 90.0], "PBEsol": [90.0, 90.0, 90.0], "LDA": [90.0, 90.0, 90.0]}, "volume_per_formula_unit_A3": {"r²SCAN+rVV10": 63.45, "PBEsol": 63.35, "LDA": 60.85}, "mean_polar_shift_of_Ti_along_a_b_c_A": {"r²SCAN+rVV10": [0.0, 0.0, -0.367], "PBEsol": [0.0, 0.0, -0.358], "LDA": [0.0, 0.0, -0.355]}, "polarisation_of_the_ions'_shifts_by_formal_charges_uC_per_cm2": {"r²SCAN+rVV10": 63.8, "PBEsol": 62.8, "LDA": 63.5}, "mean_angle_at_the_anions_that_join_octahedra_deg": {"r²SCAN+rVV10": 165.5, "PBEsol": 165.9, "LDA": 165.5}, "as_a_film": {"normal_along_a_b_c": [0.0, 0.0, 1.0], "mean_stress_in_the_plane_GPa": {"r²SCAN+rVV10": -0.3, "PBEsol": 0.3, "LDA": -2.4}, "energy_over_the_stress-free_cell_meV_per_formula_unit": {"r²SCAN+rVV10": 0.4, "PBEsol": 0.3, "LDA": 14.2}}, "what_explains_them_in_r²SCAN+rVV10": {"by_element": {"Pb": {"mean_bond_A": 2.617, "shortest_bond_A": 2.503, "coordination": 7.8, "largest_shift_A": 0.53, "mean_PBEsol_born_charge_along_a_b_c_e": [3.73, 3.73, 3.43]}, "Ti": {"mean_bond_A": 1.907, "shortest_bond_A": 1.761, "coordination": 4.7, "largest_shift_A": 0.37, "mean_PBEsol_born_charge_along_a_b_c_e": [6.02, 6.02, 5.09]}, "O": {"largest_shift_A": 0.01, "mean_PBEsol_born_charge_along_a_b_c_e": [-3.25, -3.25, -2.84]}}, "framework's_bonds": {"ideal": 24, "lost": 4, "new": 0}, "valence_edge": {"over_the_mean_potential_at_the_oxygen_cores_eV": 123.03, "elements'_shares": {"O": 0.66, "Pb": 0.33}}, "conduction_edge": {"over_the_mean_potential_at_the_oxygen_cores_eV": 125.1, "elements'_shares": {"Ti": 0.98}}}, "changes": {"from": "perovskite PbTiO₃, as a (001) film at 0% biaxial strain", "1000 over the static permittivity normal to the film": {"r²SCAN+rVV10": 41.6, "PBEsol": 39.3, "LDA": 39.8, "methods_agree_on_the_sign": "yes"}, "1000 over the mean static permittivity": {"r²SCAN+rVV10": 13.0, "PBEsol": 10.9, "LDA": 14.7, "methods_agree_on_the_sign": "yes"}, "the permittivity between fields of ±1 MV/cm normal to the film": {"r²SCAN+rVV10": -274.5, "PBEsol": -243.6, "LDA": -404.4, "methods_agree_on_the_sign": "yes"}, "the gap, in eV": {"r²SCAN+rVV10": -0.2, "PBEsol": -0.21, "LDA": -0.17, "HSE06": -0.14, "dielectric-dependent hybrid": -0.1, "methods_agree_on_the_sign": "yes"}}, "r²SCAN+rVV10_structure": {"cell_A": [[3.866, 3.866, 0.0], [3.866, -3.866, 0.0], [0.0, 0.0, -8.488]], "fractional_positions": {"Pb": "0.0000 0.0000 0.5411; 0.0000 0.0000 0.0411; 0.5000 0.5000 0.5411; 0.5000 0.5000 0.0411", "Ti": "0.0000 0.5000 0.7722; 0.0000 0.5000 0.2722; 0.5000 0.0000 0.7722; 0.5000 0.0000 0.2722", "O": "0.0000 0.5000 0.4797; 0.0000 0.5000 0.9797; 0.2500 0.2500 0.7285; 0.5000 0.0000 0.4797; 0.2500 0.2500 0.2285; 0.5000 0.0000 0.9797; 0.2500 0.7500 0.7285; 0.2500 0.7500 0.2285; 0.7500 0.2500 0.7285; 0.7500 0.7500 0.7285; 0.7500 0.2500 0.2285; 0.7500 0.7500 0.2285"}}, "notes_on_the_results": {"doubts": ["The functionals end in different forms of the perovskite cell, whose framework's bonds number 20 in r²SCAN+rVV10, 24 in PBEsol and 24 in the LDA.", "In r²SCAN+rVV10, PBEsol and the LDA the cell is polar, so its permittivity may be a frozen ferroelectric's, and far from that at room temperature."]}, "run_times": ["a search with the learned potential PET-MAD, 2 runs (20 atoms): 65 to 76 s each on 16 vCPUs (AMD EPYC, Intel Xeon).", "PBEsol relaxation in VASP, 4 runs (20 atoms): 95 to 377 s each on 16 vCPUs (AMD EPYC).", "PBEsol forces on displaced atoms in VASP, 2 runs (20 atoms): 875 to 895 s each on 16 vCPUs (AMD EPYC).", "r²SCAN+rVV10 relaxation in VASP, 2 runs (20 atoms): 845 to 903 s each on 16 vCPUs (AMD EPYC, Intel Xeon).", "PBEsol permittivity and Born charges by perturbation theory in VASP, 3 runs (20 atoms): 705 to 1,710 s each on 16 vCPUs (AMD EPYC).", "r²SCAN+rVV10 forces on displaced atoms in VASP, 4 runs (20 atoms): 616 to 930 s each on 16 vCPUs (AMD EPYC, Intel Xeon).", "r²SCAN+rVV10 relaxation under constant forces in VASP, 2 runs (20 atoms): 739 to 907 s each on 16 vCPUs (AMD EPYC, Intel Xeon).", "r²SCAN+rVV10 levels on a fine mesh in VASP (20 atoms): 529 s on 16 vCPUs (AMD EPYC).", "PBEsol relaxation under constant forces in VASP, 2 runs (20 atoms): 181 s each on 16 vCPUs (AMD EPYC).", "PBEsol levels on a fine mesh in VASP, 3 runs (20 atoms): 129 to 183 s each on 16 vCPUs (AMD EPYC, Intel Xeon).", "LDA relaxation in VASP, 2 runs (20 atoms): 517 to 854 s each on 16 vCPUs (AMD EPYC).", "LDA forces on displaced atoms in VASP, 2 runs (20 atoms): 387 to 1,448 s each on 16 vCPUs (AMD EPYC).", "LDA permittivity and Born charges by perturbation theory in VASP (20 atoms): 629 s on 16 vCPUs (AMD EPYC).", "LDA relaxation under constant forces in VASP, 2 runs (20 atoms): 164 to 210 s each on 16 vCPUs (AMD EPYC, Intel Xeon).", "LDA levels on a fine mesh in VASP (20 atoms): 243 s on 16 vCPUs (AMD EPYC).", "HSE06 single point in VASP, 2 runs (20 atoms): 578 to 585 s each on 32 vCPUs (Intel Xeon).", "dielectric-dependent hybrid single point in VASP (20 atoms): 519 s on 32 vCPUs (AMD EPYC)."]}